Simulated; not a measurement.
{"formula": "Ba4In2Am2O11", "space_group": "Amm2", "property": "Bader charges", "method": {"name": "r²SCAN, with Bader's analysis of the density", "program": "our DFT code", "known_error": "In our tests on over 100 crystals, our DFT code's and VASP's mean charges of an element differed by 0.01 e in the median, and by about 0.3 e at most, in perchlorates, where our DFT code's match a calculation with all the electrons."}, "notes": ["Sites are numbered by element in the order of the structure's list, and are given only where an element's atoms differ by 0.05 e or more.", "A Bader charge is not an oxidation state: in a salt it's usually smaller, and in an alloy it also counts how the atoms share the space.", "Our own script averages the atoms' charges, and gives any maximum of the density on a bond between two like atoms of a non-metal or metalloid to those atoms.", "The values leave out spin–orbit coupling.", "The remaining notes are on the crystal's structure and ground state.", "Nearly all the compounds of Am from which the hull is built are copies of like elements' compounds, so a missing competing phase is likelier than usual.", "A partly filled 5f shell has several states in r²SCAN, and a calculation can end in one that is up to 0.1 eV per atom above the lowest, with another gap and another ranking of the magnetic orders. In our tests against measurement, r²SCAN bound trivalent americium too weakly, by about 0.8 eV for each Am atom, and tetravalent by 0.4. So it can make americium divalent where it really isn't.", "r²SCAN puts the filled 5f levels of americium too high and the empty ones too low, so the real gap may be much wider than r²SCAN's, as it was by 1.5 to 2 eV in our tests of three dioxides.", "With spin–orbit coupling a gap in r²SCAN is usually too narrow, so it needn't be nearer the real one than the gap without.", "r²SCAN can choose the wrong magnetic order, or give one to a crystal that really has none."], "caution": "The crystal's structure or ground state is in some doubt; see the notes after the results.", "structure": {"cell": {"a": 8.626, "b": 8.676, "c": 8.519}, "sites": [["Ba", "4d", 0, 0.2467, 0], ["Ba", "4e", 0.5, 0.2463, 0.497], ["In", "4c", 0.2328, 0, 0.2525], ["Am", "4c", 0.2542, 0, 0.747], ["O", "2a", 0, 0, 0.3079], ["O", "2a", 0, 0, 0.7072], ["O", "2b", 0.5, 0, 0.7993], ["O", "4c", 0.2107, 0, 0.9977], ["O", "4c", 0.306, 0, 0.4964], ["O", "8f", 0.2741, 0.2381, 0.2425]], "relaxed_in": "r²SCAN", "starting_structure": "a guess, made by putting other elements into another crystal's structure, with its cell estimated from like compounds, by learned potentials and a fit to DFT's volumes"}, "values": {"mean_charges_e": {"Ba": 1.57, "In": 1.83, "Am": 2.28, "O": -1.32}, "charges_of_unlike_sites_e": {"O1": -1.39, "O2": -1.29, "O3": -1.25, "O4": -1.31, "O5": -1.3, "O6": -1.34}, "mean_basin_volumes_Å3": {"Ba": 24.3, "In": 14.2, "Am": 15.3, "O": 14.8}}, "ground_state": {"method": "r²SCAN", "program": "our DFT code", "energy_above_hull_meV_per_atom": 28, "magnetic_order": "antiferromagnetic"}, "notes_on_the_results": {"notes": ["The remaining notes are on the crystal's structure and ground state.", "The crystal's relaxation began in space group Pm with 19 atoms in the primitive cell, and ended within 0.03 Å of the higher symmetry of space group Amm2.", "The ground state's moments on americium are the spins alone, without the orbital moments that spin–orbit coupling brings. The real moments on americium, and their order, may be quite different, or they may vanish."]}, "run_times": {"this_property": ["Our DFT code, r²SCAN single point with Bader charges (19 atoms, 108 k-points, spin-polarised): 2.5 min on 16 vCPUs (Intel Xeon)."]}}